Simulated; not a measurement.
{"series": "XPS lines: B in place of the Si on the dangling bonds in a stack of Si₄O₅N₂ on Si(001)", "what_changes": "the site. The atom with the hole differs too, as each member says", "about": "These values are gathered from the members' own records, and the series may have further members that aren't given here. A pair of members is compared in the methods that have both. The methods disagree on it if two put it in opposite orders, each by more than any stated margin, and it's otherwise too close to tell if one is within that margin. Signs are counted likewise. A percentage is null where the mean size is within the margin. Agreement between methods doesn't show that they're right.", "quantities": [{"quantity": "the change that the defect makes in an atom's N 1s binding energy, in eV, with the defect in charge 0", "methods_and_checks": ["XPS binding energies by ΔSCF in VASP 6.6.1, with plane waves to 420 eV and PAW potentials, in the screened hybrid HSE06, the meta-GGA r²SCAN and the GGA PBEsol, each self-consistent. A binding energy is the total energy with one core electron taken from one atom, less the ground state's, with the atoms held. The valence electrons relax about the hole. The hole is spherical and has no spin, and the other core electrons are frozen, so there are no multiplets, spin–orbit splittings, satellites or widths. The structures were relaxed beforehand in our DFT code's HSE06. The runs have the one k-point (¼, ¼, ¼). The electron leaves the cell, and the hole's periodic images are removed by this study's own solution of Komsa and Pasquarello's model, with the layers' calculated optical permittivities. That leaves a lone hole at its nearest interface, with the thick layer on each side going on for ever, and with any layer of under 8.5 Å between them as it is. No layer has free carriers. The defect has the lowest form that a search found near its site, from starts that were built by rule or proposed by learned potentials. It's named as it was built, and its bonds show what it became. Only a few of the added and near atoms have a hole. Most near ones were picked for a bond to an added atom or for the largest change of their potential in our DFT code, so they aren't typical. Each charge has the spin that a search for lower electronic states found in our DFT code, and keeps it with the hole. Of the charges that stayed at the defect, those given are up to three that HSE06 has lowest as the Fermi level crosses the gap of Si, with the one at its top, and the neutral one of a bare O vacancy. None under −4 was tried, and those over +4 only for some impurities and added protons. The defect's own images are removed by that model too, with static permittivities, and its cell is lined up with the clean stack at the far atoms. Each binding energy is calculated as a difference from the same line in a gas, and put on an absolute scale by the measured N 1s at 405.56 eV in NH₃ (as given in Huang, J. Chem. Theory Comput., 20, 7990, 2024). A shift uses no measured value. The valence edge of Si is its bulk's, at the layer's middle in the clean stack, in each functional's own bands, and a crystal's includes spin–orbit coupling. Its distance from this cell's last filled level is our DFT code's, with r²SCAN's for PBEsol. A measurement from the Fermi level is higher by that level's height over the edge. Against measurements, this study's HSE06 values (r²SCAN's at metals) were off on average by 0.32 eV (28.4%) in 55 shifts of atoms at interfaces or defects (with the right sign in 50 of the 51 of 0.3 eV or more), 0.33 eV (12.1%) in 16 shifts between layers (with the right sign in 16 of the 16 of 0.3 eV or more) and 0.42 eV (42% of a typical shift of 1 eV) in 38 lines counted from another element's or from a metal's Fermi level. Our marks are 25% with nine right signs in ten for each of the first two groups, and 0.5 eV for the third. By those, the first misses. Without GeO₂'s values, whose miss led us to change Ge's PAW file, the first group was 0.29 eV (26.6%) off, and the first misses. 49 more measured values have no calculated one. A measured peak's assignment to a bonding is itself often inferred, and some were measured on another shell, as Ga's and Ge's 3d. As a test of the frozen core, HSE06's shifts between gas molecules were set against all-electron ΔSCF in PySCF: N 1s was, on average over 5 shifts, 0.07 eV (2%) off. Each value is one atom's, in one small model, and atoms of one bonding differ by a few tenths of an eV in a glass. The core is frozen but for the hole."], "members": [{"member": "a dangling bond on Si, backed by two N and one O, with B in place of the Si (built at H148 and Si147), 4.0 Å into the amorphous Si₄O₅N₂ from interface 1: N132, bonded to the added B, with bonds to two Si and one B", "HSE06": 0.23, "r²SCAN": 0.22, "PBEsol": 0.23}, {"member": "a dangling bond on Si, backed by two N and one O, with B in place of the Si (built at H150 and Si149), 1.6 Å into the amorphous Si₄O₅N₂ from interface 1: N128, bonded to the added B, with bonds to two Si and one B", "HSE06": -0.04, "r²SCAN": -0.05, "PBEsol": -0.05}], "agreement": {"margin": 0.1, "all methods": {"on_each_member's_sign": {"agree": 1, "disagree": 0, "too_close_to_tell": 1}, "on_each_pair's_order": {"agree": 1, "disagree": 0}}, "r²SCAN against HSE06": {"on_each_member's_sign": {"agree": 1, "disagree": 0, "too_close_to_tell": 1}, "on_each_pair's_order": {"agree": 1, "disagree": 0}, "mean_difference": -0.01, "mean_absolute_difference_as_percent_of_the_mean_size": 7.4, "mean_absolute_difference_in_changes_between_members_as_percent_of_their_mean_size": 0.0}, "PBEsol against HSE06": {"on_each_member's_sign": {"agree": 1, "disagree": 0, "too_close_to_tell": 1}, "on_each_pair's_order": {"agree": 1, "disagree": 0}, "mean_difference": -0.005, "mean_absolute_difference_as_percent_of_the_mean_size": 3.7, "mean_absolute_difference_in_changes_between_members_as_percent_of_their_mean_size": 3.7}}}, {"quantity": "the change that the defect makes in an atom's O 1s binding energy, in eV, with the defect in charge 0", "methods_and_checks": ["XPS binding energies by ΔSCF in VASP 6.6.1, with plane waves to 420 eV and PAW potentials, in the screened hybrid HSE06, the meta-GGA r²SCAN and the GGA PBEsol, each self-consistent. A binding energy is the total energy with one core electron taken from one atom, less the ground state's, with the atoms held. The valence electrons relax about the hole. The hole is spherical and has no spin, and the other core electrons are frozen, so there are no multiplets, spin–orbit splittings, satellites or widths. The structures were relaxed beforehand in our DFT code's HSE06. The runs have the one k-point (¼, ¼, ¼). The electron leaves the cell, and the hole's periodic images are removed by this study's own solution of Komsa and Pasquarello's model, with the layers' calculated optical permittivities. That leaves a lone hole at its nearest interface, with the thick layer on each side going on for ever, and with any layer of under 8.5 Å between them as it is. No layer has free carriers. The defect has the lowest form that a search found near its site, from starts that were built by rule or proposed by learned potentials. It's named as it was built, and its bonds show what it became. Only a few of the added and near atoms have a hole. Most near ones were picked for a bond to an added atom or for the largest change of their potential in our DFT code, so they aren't typical. Each charge has the spin that a search for lower electronic states found in our DFT code, and keeps it with the hole. Of the charges that stayed at the defect, those given are up to three that HSE06 has lowest as the Fermi level crosses the gap of Si, with the one at its top, and the neutral one of a bare O vacancy. None under −4 was tried, and those over +4 only for some impurities and added protons. The defect's own images are removed by that model too, with static permittivities, and its cell is lined up with the clean stack at the far atoms. Each binding energy is calculated as a difference from the same line in a gas, and put on an absolute scale by the measured O 1s at 539.9 eV in H₂O (as given in Huang, J. Chem. Theory Comput., 20, 7990, 2024). A shift uses no measured value. The valence edge of Si is its bulk's, at the layer's middle in the clean stack, in each functional's own bands, and a crystal's includes spin–orbit coupling. Its distance from this cell's last filled level is our DFT code's, with r²SCAN's for PBEsol. A measurement from the Fermi level is higher by that level's height over the edge. Against measurements, this study's HSE06 values (r²SCAN's at metals) were off on average by 0.32 eV (28.4%) in 55 shifts of atoms at interfaces or defects (with the right sign in 50 of the 51 of 0.3 eV or more), 0.33 eV (12.1%) in 16 shifts between layers (with the right sign in 16 of the 16 of 0.3 eV or more) and 0.42 eV (42% of a typical shift of 1 eV) in 38 lines counted from another element's or from a metal's Fermi level. Our marks are 25% with nine right signs in ten for each of the first two groups, and 0.5 eV for the third. By those, the first misses. Without GeO₂'s values, whose miss led us to change Ge's PAW file, the first group was 0.29 eV (26.6%) off, and the first misses. 49 more measured values have no calculated one. A measured peak's assignment to a bonding is itself often inferred, and some were measured on another shell, as Ga's and Ge's 3d. Of the shifts in the first two groups, O's 12 were 0.50 eV (32.1%) off. As a test of the frozen core, HSE06's shifts between gas molecules were set against all-electron ΔSCF in PySCF: O 1s was, on average over 15 shifts, 0.02 eV (1%) off. Each value is one atom's, in one small model, and atoms of one bonding differ by a few tenths of an eV in a glass. The core is frozen but for the hole."], "members": [{"member": "a dangling bond on Si, backed by two N and one O, with B in place of the Si (built at H148 and Si147), 4.0 Å into the amorphous Si₄O₅N₂ from interface 1: O186, bonded to the added B, with bonds to one B and one Si", "HSE06": 0.11, "r²SCAN": 0.11, "PBEsol": 0.13}, {"member": "a dangling bond on Si, backed by two N and one O, with B in place of the Si (built at H150 and Si149), 1.6 Å into the amorphous Si₄O₅N₂ from interface 1: O197, bonded to the added B, with bonds to one B and one Si", "HSE06": 0.35, "r²SCAN": 0.32, "PBEsol": 0.32}], "agreement": {"margin": 0.1, "all methods": {"on_each_member's_sign": {"agree": 2, "disagree": 0}, "on_each_pair's_order": {"agree": 1, "disagree": 0}}, "r²SCAN against HSE06": {"on_each_member's_sign": {"agree": 2, "disagree": 0}, "on_each_pair's_order": {"agree": 1, "disagree": 0}, "mean_difference": -0.015, "mean_absolute_difference_as_percent_of_the_mean_size": 6.5, "mean_absolute_difference_in_changes_between_members_as_percent_of_their_mean_size": 12.5}, "PBEsol against HSE06": {"on_each_member's_sign": {"agree": 2, "disagree": 0}, "on_each_pair's_order": {"agree": 1, "disagree": 0}, "mean_difference": -0.005, "mean_absolute_difference_as_percent_of_the_mean_size": 10.9, "mean_absolute_difference_in_changes_between_members_as_percent_of_their_mean_size": 20.8}}}]}